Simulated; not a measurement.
{"formula": "PuPO4", "space_group": "P2_1/c", "property": "magnetic ground state among collinear orders", "method": {"name": "r²SCAN", "program": "dft", "known_error": "On compounds of Ce, Yb and the actinides in our tests, it told rightly whether a magnet has a net moment or is an antiferromagnet in 29 of 41, and gave moments to 30 of 43 that have no magnetic order."}, "notes": ["The moments are spins alone, and a site's is that within a sphere whose radius is about 0.4 of its atom's shortest bond.", "The values with spin–orbit coupling rest on a further run, with no atom moved and the spins started along c. All the others leave it out.", "A partly filled 5f shell has several states in r²SCAN, and a calculation can end in one that is up to 0.1 eV per atom above the lowest, with another gap and another ranking of the magnetic orders.", "The moments on plutonium are the spins alone, without the orbital moment, which opposes the spin and is usually as large or larger. The real moments on plutonium, and their order, may be quite different, or they may vanish. With five 5f electrons plutonium's real moment is about 1 μB at most, and with six it is zero, so a larger spin here doesn't mean a larger real moment.", "r²SCAN puts the filled 5f levels of plutonium too high and the empty ones too low, so the real gap may be much wider than r²SCAN's, as it was by 1.5 to 2 eV in our tests of three dioxides.", "With spin–orbit coupling a gap in r²SCAN is usually too narrow, so it needn't be nearer the real one than the gap without."], "caution": "Some of these results are doubtful; see the notes after them.", "structure": {"cell": {"a": 6.428, "b": 7.023, "c": 8.133, "beta": 126.36}, "sites": [["Pu", "4e", 0.1838, 0.1658, 0.2864], ["P", "4e", 0.3051, 0.6655, 0.1909], ["O", "4e", 0.1117, 0.6669, 0.6117], ["O", "4e", 0.1925, 0.509, 0.2495], ["O", "4e", 0.3306, 0.6062, 0.0212], ["O", "4e", 0.4174, 0.2189, 0.1315]], "relaxed_in": "r²SCAN", "starting_structure": "a calculated one from the Materials Project"}, "values": {"magnetic_order": "ferromagnetic", "kind_of_order_is_decided_in_this_method": false, "net_moment_μB_per_formula_unit": 5.0, "magnetisation_T": 0.79, "site_moments_μB": {"Pu": 4.5}, "with_spin_orbit": {"sizes_of_spin_moments_μB": {"Pu": 4.34}, "net_spin_moment_μB_per_formula_unit": 4.85}, "without_it_on_the_same_k_points": {"sizes_of_spin_moments_μB": {"Pu": 4.5}, "net_spin_moment_μB_per_formula_unit": 5.0}, "list_of_orders": [{"order": "parallel spins", "energy_meV_per_magnetic_atom": 0}, {"order": "spins opposed in all of the Pu–Pu pairs at 4.08 Å, all at 4.16 Å and none at 5.32 Å", "energy_meV_per_magnetic_atom": 0.3}, {"order": "spins opposed in none of the Pu–Pu pairs at 4.08 Å, all at 4.16 Å and all at 5.32 Å", "energy_meV_per_magnetic_atom": 0.7}, {"order": "spins opposed in half of the Pu–Pu pairs at 4.08 Å, all at 4.16 Å and half at 5.32 Å", "energy_meV_per_magnetic_atom": 0.8}]}, "ground_state": {"method": "r²SCAN", "program": "dft", "energy_above_hull_meV_per_atom": 0}, "notes_on_the_results": {"notes": ["By their coarse meshes of k-points, the list's energies can be several meV off.", "The lowest orders that were compared lie within 1 meV per magnetic atom of each other, so in this method the crystal would order only below about 10 K, if at all, unless other pairs of spins couple more strongly.", "The magnetic order is undecided, since the lowest states are too close to rank with confidence. One of them has opposed spins and no net moment, and the values are for another.", "This is the lowest state found from 13 collinear starts. The list's distances and energies, per Pu, are from rougher runs with fewer k-points, on the structure relaxed from parallel spins. With the full k-points, and relaxed only where that promised a gain, the best other state lies 0.3 meV per Pu higher. In the rougher runs, an opposed order at +2.0 meV per Pu has a gap in r²SCAN that is 0.09 eV wider than parallel spins'. The list leaves out further states, from +0.8 up."]}}